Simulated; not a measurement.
{"material": "amorphous SiO₂/largely crystalline HfO₂ with an oxide layer of Gd", "family": "dipole layers between amorphous silica and largely crystalline hafnia", "design": {"dopant": "Gd", "codopant": null, "share": 50}, "added_cations_1e14_per_cm2": {"Gd": 7.26}, "method": "Learned potentials made this structure. NEP89 quenched the two films, and PET-MAD relaxed them, and then, with every mass set to 25 u, melted the middle of the stack at 5000 K, held it at 3200 K for 4.5 ps, cooled it to 1400 K in 9 ps and then to 100 K, and relaxed it. r²SCAN in VASP at 420 eV (PAW, Γ point, dipole correction) then relaxed it for up to 12 steps, towards 0.12 eV/Å. Atoms tagged 0 stayed where the potentials put them, and those tagged 2 moved as one body. A threshold shift is the vacuum step of a blank, which is the same stack with a layer of HfO₂, less this stack's. The learned potential is poor for open 4f shells, so it melted Y in place of Gd, and only the DFT relaxation tells the two apart. There Gd is trivalent, with its 4f electrons held in the core, so their levels are left out of the gap. Our DFT code has no PAW file of Eu, Gd or Yb with 4f in the core, so VASP calculated these cells. The undoped ones are our DFT code's.", "check_against_measurements": "This method missed its check: for six elements, differences between mean shifts were 0.32 V off, where 0.25 was allowed and predicting no change gives 0.44. That supports a large change's direction, and not its size. The other quantities are unchecked. Measured with Gd alone, in other stacks: about −0.35 V from a cap of unknown dose, though +0.11 V without the gate's silicon overlayer (Caraveo-Frescas et al., Applied Physics Letters, 2012).", "limits": "There is no silicon channel, gate metal or fixed charge, and the layer was put at the interface by hand. The potentials have no explicit long-range electrostatics. PET-MAD's energies favour large dipoles more than r²SCAN's do, so it probably exaggerates differences between layers. The slab's free faces can set its gap. The melt's height is fixed by an assumed volume for each oxide, which the added thickness mostly repeats.", "note": "This is one small glass. Its step scatters from glass to glass by 0.6 to 1.2 V, depending on the layer, so only the mean of many is a prediction. A state's shares are of its weight inside VASP's PAW spheres, and another division would give other shares.", "zero_of_the_shifts": "The blank only adds HfO₂ to HfO₂, which should shift nothing, yet its vacuum step lies 0.26 ± 0.05 V from that of the stack with no layer, for an unknown cause. So the zero of these shifts is unsure by about that much, and those from the blank were mostly more negative than the measured ones.", "threshold_shift_of_all_cells_V": {"mean": -0.396, "standard_error": 0.07, "cells": 127, "mean_from_the_stack_with_no_layer": -0.132}, "r2SCAN": {"vacuum_step_hafnia_less_silica_eV": -0.609, "slab_gap_eV": 4.477, "highest_filled_state_shares": {"O": 0.95, "Si": 0.0, "Hf": 0.05, "Gd": 0.0}, "lowest_empty_state_shares": {"O": 0.13, "Si": 0.0, "Hf": 0.86, "Gd": 0.01}, "threshold_shift_V": -1.013, "largest_force_left_eV_per_angstrom": 0.843, "dopants": {"Gd": {"effective_coordination_number": 5.36, "oxygen_bond_angstrom": 2.297, "share_of_its_oxygens_on_Si": 0.56, "share_of_its_oxygens_on_Hf": 0.59}}, "Si_O_Si_bridges": 39, "oxygens_on_one_Si": 18, "O_O_bonds": 0}, "structure_from_the_learned_potentials": {"cell_angstrom": [10.5, 10.5, 29.0], "elements": "O Si O Si O O O Si Si Si Si O O O O O O O Si O O O O O O O O Si Si O O O Si Si Si Si O O O O O Si O Si Si O O Si O O O Si Si Si O O Si O O O O O O O O O O Si Si O O Si O O O O Hf O Hf O Hf O O O O O O O Hf O O O O Hf O Hf Hf Hf Hf Hf O O O O O O O O Hf Hf O O O O O O O O Hf Hf O O Hf O Hf O O Hf O Hf O Hf O O Hf O Hf O Hf Hf O Hf O O O O Gd Gd O O O O O Gd O Gd Gd O Gd O Gd O O Gd", "tags": "11100011011101111000110011011101001011001111000111100000000100000100000112211211111112122112122122112222121111211122211212222222211211212212112211111111111111111111", "positions_angstrom": [[8.704, 4.416, 15.003], [7.754, 5.651, 15.418], [6.703, 2.212, 10.301], [8.991, 2.382, 6.387], [5.299, 9.043, 7.286], [9.316, 6.219, 5.301], [5.904, 7.823, 18.028], [9.373, 1.041, 11.443], [4.609, 7.704, 7.869], [1.043, 4.701, 14.522], [6.835, 2.474, 11.972], [1.83, 10.324, 10.37], [9.418, 9.768, 7.648], [0.378, 1.598, 11.677], [6.927, 5.688, 9.789], [4.846, 6.699, 14.453], [4.307, 5.122, 9.688], [3.86, 3.095, 8.174], [1.38, 1.75, 6.746], [6.755, 5.609, 5.293], [2.624, 4.622, 14.065], [4.913, 7.606, 9.456], [10.026, 8.776, 5.3], [5.055, 3.831, 6.034], [5.084, 6.393, 11.752], [8.913, 0.972, 9.877], [8.08, 2.36, 7.741], [5.411, 6.207, 10.165], [10.365, 7.052, 10.792], [9.334, 7.376, 12.068], [10.437, 7.407, 7.498], [8.459, 2.116, 12.229], [5.292, 5.45, 5.967], [2.692, 6.386, 6.318], [2.664, 0.895, 9.422], [8.342, 5.941, 8.926], [8.65, 8.778, 14.354], [9.532, 5.753, 10.061], [0.071, 2.704, 6.659], [8.96, 0.892, 5.682], [1.962, 4.222, 9.754], [1.846, 0.923, 11.597], [1.308, 6.646, 11.215], [9.502, 8.779, 12.992], [9.948, 10.167, 6.15], [8.339, 5.241, 7.486], [8.464, 3.611, 5.468], [7.569, 1.5, 9.094], [9.233, 10.053, 12.058], [2.35, 0.498, 13.047], [5.969, 1.66, 13.055], [4.161, 2.634, 6.652], [5.199, 0.071, 7.801], [8.218, 5.172, 5.867], [0.951, 0.298, 6.148], [2.693, 2.35, 5.98], [10.4, 7.28, 5.868], [2.547, 5.174, 7.411], [3.906, 0.121, 8.779], [10.368, 8.405, 9.894], [8.208, 7.57, 8.767], [5.4, 6.366, 7.334], [3.919, 6.022, 5.284], [6.625, 0.3, 8.508], [1.715, 1.569, 8.309], [2.912, 1.882, 10.762], [4.995, 1.237, 6.675], [9.597, 8.398, 8.498], [3.162, 4.442, 8.739], [3.12, 7.67, 7.212], [1.366, 6.71, 5.466], [4.742, 7.433, 12.991], [5.543, 4.376, 18.218], [1.928, 9.626, 23.712], [1.929, 6.128, 23.716], [6.629, 9.984, 16.287], [4.11, 4.376, 19.618], [1.926, 2.626, 23.713], [2.402, 9.307, 14.018], [0.42, 6.098, 20.016], [3.882, 0.984, 19.554], [3.031, 6.128, 19.778], [5.202, 0.909, 18.008], [5.618, 6.132, 20.016], [2.982, 4.759, 17.465], [4.333, 4.378, 21.703], [3.899, 9.866, 15.425], [9.583, 4.384, 21.702], [3.079, 7.877, 23.288], [2.486, 0.8, 17.895], [8.578, 9.178, 18.606], [9.586, 7.876, 21.703], [0.823, 6.063, 15.406], [3.076, 0.877, 23.285], [6.854, 0.879, 21.899], [1.704, 6.133, 18.221], [0.493, 9.626, 22.183], [5.744, 6.128, 22.187], [4.335, 7.823, 19.526], [9.752, 7.904, 19.554], [9.58, 0.883, 21.7], [1.608, 4.378, 21.898], [9.619, 9.63, 23.651], [9.617, 2.631, 23.653], [10.295, 1.716, 17.371], [9.621, 6.128, 23.658], [6.389, 5.309, 16.197], [0.626, 3.399, 15.447], [2.88, 9.518, 17.144], [9.679, 4.477, 19.583], [6.858, 4.38, 21.897], [0.295, 4.497, 17.896], [0.03, 2.728, 20.077], [7.366, 2.303, 16.329], [4.329, 0.878, 21.703], [7.18, 6.128, 23.716], [4.37, 9.629, 23.66], [2.916, 2.79, 19.404], [6.504, 2.537, 18.159], [8.325, 0.879, 23.284], [0.362, 7.63, 17.891], [4.37, 6.126, 23.656], [8.329, 7.877, 23.287], [1.613, 7.878, 21.897], [3.076, 4.376, 23.287], [7.177, 2.63, 23.714], [6.86, 7.877, 21.899], [5.74, 2.629, 22.186], [7.179, 9.627, 23.713], [6.736, 9.855, 18.282], [8.306, 6.729, 16.543], [5.741, 9.627, 22.188], [8.399, 6.252, 19.433], [5.667, 9.537, 20.036], [0.49, 2.628, 22.184], [3.174, 7.56, 17.68], [8.327, 4.379, 23.286], [1.604, 0.877, 21.896], [9.274, 3.155, 16.566], [0.492, 6.129, 22.187], [5.423, 2.6, 20.056], [6.82, 6.027, 18.239], [4.335, 7.884, 21.706], [4.367, 2.628, 23.655], [6.811, 4.053, 12.234], [5.745, 8.688, 13.093], [8.6, 5.048, 12.641], [10.216, 7.854, 15.777], [7.662, 1.12, 18.95], [0.314, 9.529, 20.101], [3.26, 9.518, 19.324], [3.198, 7.928, 12.891], [0.3, 4.685, 13.048], [5.53, 1.202, 15.152], [1.415, 9.252, 15.886], [4.25, 4.842, 15.622], [9.789, 0.792, 19.332], [7.574, 6.396, 14.016], [6.543, 8.25, 14.989], [4.182, 2.698, 15.914], [1.963, 2.749, 17.211], [8.201, 3.884, 18.251], [0.52, 8.687, 13.55], [2.223, 4.874, 11.737]]}, "structure_after_r2SCAN": {"cell_angstrom": [10.5, 10.5, 29.0], "elements": "O Si O Si O O O Si Si Si Si O O O O O O O Si O O O O O O O O Si Si O O O Si Si Si Si O O O O O Si O Si Si O O Si O O O Si Si Si O O Si O O O O O O O O O O Si Si O O Si O O O O Hf O Hf O Hf O O O O O O O Hf O O O O Hf O Hf Hf Hf Hf Hf O O O O O O O O Hf Hf O O O O O O O O Hf Hf O O Hf O Hf O O Hf O Hf O Hf O O Hf O Hf O Hf Hf O Hf O O O O Gd Gd O O O O O Gd O Gd Gd O Gd O Gd O O Gd", "tags": "11100011011101111000110011011101001011001111000111100000000100000100000112211211111112122112122122112222121111211122211212222222211211212212112211111111111111111111", "positions_angstrom": [[9.11, 3.553, 14.556], [8.373, 4.837, 15.133], [6.808, 2.255, 10.26], [8.991, 2.382, 6.387], [5.299, 9.043, 7.286], [9.316, 6.219, 5.301], [6.647, 6.906, 17.583], [9.397, 0.846, 11.462], [4.609, 7.704, 7.869], [1.537, 4.199, 14.283], [6.893, 2.317, 11.945], [1.86, 10.22, 10.323], [9.418, 9.768, 7.648], [0.414, 1.283, 11.81], [6.957, 5.633, 9.78], [5.12, 6.096, 14.27], [4.324, 5.141, 9.66], [3.86, 3.095, 8.174], [1.38, 1.75, 6.746], [6.755, 5.609, 5.293], [3.069, 4.103, 13.69], [4.951, 7.607, 9.448], [10.026, 8.776, 5.3], [5.055, 3.831, 6.034], [5.167, 6.34, 11.695], [8.924, 0.828, 9.887], [8.08, 2.36, 7.741], [5.461, 6.2, 10.116], [10.413, 7.028, 10.72], [9.347, 7.27, 11.939], [10.437, 7.407, 7.498], [8.569, 2.082, 12.12], [5.292, 5.45, 5.967], [2.692, 6.386, 6.318], [2.643, 0.859, 9.422], [8.342, 5.941, 8.926], [8.824, 8.317, 14.362], [9.592, 5.702, 9.971], [0.071, 2.704, 6.659], [8.96, 0.892, 5.682], [2.01, 4.202, 9.79], [1.93, 0.734, 11.634], [1.37, 6.664, 11.081], [9.547, 8.579, 12.96], [9.948, 10.167, 6.15], [8.339, 5.241, 7.486], [8.464, 3.611, 5.468], [7.622, 1.456, 9.081], [9.082, 9.934, 12.18], [2.584, 0.207, 12.994], [6.102, 1.262, 12.815], [4.161, 2.634, 6.652], [5.199, 0.071, 7.801], [8.218, 5.172, 5.867], [0.951, 0.298, 6.148], [2.693, 2.35, 5.98], [10.4, 7.28, 5.868], [2.547, 5.174, 7.411], [3.906, 0.121, 8.779], [10.371, 8.423, 9.878], [8.208, 7.57, 8.767], [5.4, 6.366, 7.334], [3.919, 6.022, 5.284], [6.625, 0.3, 8.508], [1.715, 1.569, 8.309], [2.896, 1.788, 10.784], [4.995, 1.237, 6.675], [9.597, 8.398, 8.498], [3.162, 4.442, 8.739], [3.12, 7.67, 7.212], [1.366, 6.71, 5.466], [4.843, 7.133, 13.097], [6.236, 3.467, 17.725], [2.618, 8.765, 23.235], [2.619, 5.267, 23.239], [6.954, 9.175, 16.054], [4.841, 3.538, 19.165], [2.616, 1.764, 23.236], [2.454, 9.01, 13.976], [1.123, 5.287, 19.516], [4.441, 0.161, 19.164], [3.731, 5.243, 19.181], [5.778, 0.137, 17.705], [6.286, 5.259, 19.572], [3.645, 3.969, 16.77], [5.023, 3.517, 21.226], [3.891, 9.229, 15.422], [10.273, 3.523, 21.225], [3.769, 7.016, 22.811], [2.694, -0.069, 17.901], [9.273, 8.147, 17.916], [10.276, 7.015, 21.226], [1.445, 5.472, 15.334], [3.765, 0.015, 22.808], [7.544, 0.018, 21.422], [2.4, 5.288, 17.591], [1.183, 8.765, 21.706], [6.434, 5.267, 21.71], [5.006, 6.963, 19.014], [10.437, 7.017, 19.113], [10.27, 0.022, 21.223], [2.298, 3.517, 21.421], [10.309, 8.769, 23.174], [10.307, 1.77, 23.176], [10.87, 0.912, 16.759], [10.311, 5.267, 23.181], [6.893, 4.752, 15.762], [1.113, 2.796, 14.998], [2.898, 8.595, 17.096], [10.404, 3.651, 19.13], [7.548, 3.518, 21.42], [0.994, 3.675, 17.458], [0.77, 1.9, 19.606], [7.944, 1.505, 15.952], [5.019, 0.016, 21.226], [7.87, 5.266, 23.239], [5.06, 8.768, 23.183], [3.64, 2.024, 18.85], [7.181, 1.629, 17.793], [9.015, 0.017, 22.807], [1.25, 7.013, 17.535], [5.06, 5.264, 23.179], [9.019, 7.016, 22.81], [2.303, 7.016, 21.42], [3.766, 3.514, 22.81], [7.867, 1.769, 23.237], [7.55, 7.015, 21.422], [6.43, 1.768, 21.709], [7.869, 8.766, 23.236], [7.433, 8.999, 17.926], [9.063, 5.598, 16.422], [6.431, 8.766, 21.71], [9.085, 5.374, 19.118], [6.372, 8.604, 19.587], [1.18, 1.767, 21.706], [3.879, 6.806, 17.223], [9.017, 3.517, 22.809], [2.294, 0.016, 21.419], [9.834, 2.367, 16.112], [1.182, 5.268, 21.71], [6.114, 1.793, 19.654], [7.522, 5.086, 17.901], [5.025, 7.022, 21.228], [5.057, 1.766, 23.178], [6.834, 3.844, 12.444], [5.805, 8.383, 13.416], [9.003, 4.506, 12.313], [10.479, 7.207, 15.573], [8.403, 0.197, 18.502], [0.962, 8.65, 19.643], [3.909, 8.644, 19.001], [3.268, 7.484, 12.999], [0.693, 4.526, 12.906], [5.786, 0.125, 14.74], [1.437, 8.815, 15.719], [4.92, 3.834, 14.935], [10.628, -0.026, 18.778], [8.364, 5.858, 13.903], [6.864, 7.262, 15.09], [4.487, 1.726, 15.465], [2.599, 1.875, 16.686], [8.868, 3.037, 17.882], [0.623, 8.523, 13.298], [2.634, 5.088, 11.653]]}, "run_times": ["melt and quench of 2 cells with the learned potential PET-MAD, 64 runs (164 atoms): 2,354 to 4,982 s each on 4 vCPUs (AMD EPYC, Intel Xeon).", "r²SCAN relaxation in VASP, 128 runs (164 atoms): 1,077 to 14,718 s each on 16 vCPUs (AMD EPYC, Intel Xeon).", "HSE06 single point in VASP, 4 runs (164 atoms): 1,086 to 1,858 s each on 16 vCPUs (AMD EPYC)."]}